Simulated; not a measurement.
{"material": "amorphous SiO₂/largely crystalline HfO₂ with an oxide layer of 50% Ag and 50% Mg", "family": "dipole layers between amorphous silica and largely crystalline hafnia", "design": {"dopant": "Mg", "codopant": "Ag", "share": 50}, "added_cations_1e14_per_cm2": {"Ag": 3.63, "Mg": 3.63}, "method": "Learned potentials made this structure. NEP89 quenched the two films, and PET-MAD relaxed them, and then, with every mass set to 25 u, melted the middle of the stack at 5000 K, held it at 3200 K for 4.5 ps, cooled it to 1400 K in 9 ps and then to 100 K, and relaxed it. r²SCAN at 500 eV (PAW, Γ point, dipole correction) then relaxed it for up to 12 steps, towards 0.12 eV/Å. Atoms tagged 0 stayed where the potentials put them, and those tagged 2 moved as one body. The undoped stacks' and crystalline oxides' values were calculated beforehand in the DFT code, with the same PAW files. A threshold shift is the vacuum step of a blank, which is the same stack with a layer of HfO₂, less this stack's.", "check_against_measurements": "This method missed its check: for six elements, differences between mean shifts were 0.32 V off, where 0.25 was allowed and predicting no change gives 0.44. That supports a large change's direction, and not its size. The other quantities are unchecked. No measured shift was compared for Ag.", "limits": "There is no silicon channel, gate metal or fixed charge, and the layer was put at the interface by hand. The potentials have no explicit long-range electrostatics. PET-MAD's energies favour large dipoles more than r²SCAN's do, so it probably exaggerates differences between layers. The slab's free faces can set its gap. The melt's height is fixed by an assumed volume for each oxide, which the added thickness mostly repeats.", "note": "This is one small glass. Its step scatters from glass to glass by 0.6 to 1.2 V, depending on the layer, so only the mean of many is a prediction. A state's shares are as the DFT code divides it among the atoms, and another division would give other shares.", "zero_of_the_shifts": "The blank only adds HfO₂ to HfO₂, which should shift nothing, yet its vacuum step lies 0.26 ± 0.05 V from that of the stack with no layer, for an unknown cause. So the zero of these shifts is unsure by about that much, and those from the blank were mostly more negative than the measured ones.", "threshold_shift_of_all_cells_V": {"mean": -0.776, "standard_error": 0.081, "cells": 123, "mean_from_the_stack_with_no_layer": -0.506}, "r2SCAN": {"vacuum_step_hafnia_less_silica_eV": -1.661, "slab_gap_eV": 2.171, "highest_filled_state_shares": {"O": 0.46, "Si": 0.0, "Hf": 0.02, "Ag": 0.5, "Mg": 0.01}, "lowest_empty_state_shares": {"O": 0.43, "Si": 0.02, "Hf": 0.07, "Ag": 0.45, "Mg": 0.03}, "threshold_shift_V": 0.371, "largest_force_left_eV_per_angstrom": 0.264, "dopants": {"Ag": {"effective_coordination_number": 3.29, "oxygen_bond_angstrom": 2.36, "share_of_its_oxygens_on_Si": 0.43, "share_of_its_oxygens_on_Hf": 0.79}, "Mg": {"effective_coordination_number": 4.42, "oxygen_bond_angstrom": 2.037, "share_of_its_oxygens_on_Si": 0.35, "share_of_its_oxygens_on_Hf": 0.82}}, "Si_O_Si_bridges": 42, "oxygens_on_one_Si": 12, "O_O_bonds": 0}, "structure_from_the_learned_potentials": {"cell_angstrom": [10.5, 10.5, 28.0], "elements": "O O O Si O Si Si Si Si O O O Si O O Si O O Si O Si O O Si O Si O Si O Si O O O O O Si O O Si O Si O O O O O O Si O O O O O O O Si O Si Si Si Si O Si O O O O O Si O O O O Hf O Hf Hf O O O O O O O O O Hf Hf O O O Hf O Hf O O O O Hf O Hf O O O Hf O Hf Hf O O O O Hf Hf Hf O Hf Hf O Hf O O O Hf Hf Hf O O O Hf O Hf O O O O O O O O Hf O O O Ag Ag O O Mg Mg Ag O Mg O O O Mg Ag", "tags": "10100111100101111100001100001000111111010101001000010001111010110101010022122122122221112121112222212211211121221221111211112212122111212111122211111111111111", "positions_angstrom": [[2.833, 5.337, 9.996], [8.64, 5.703, 7.476], [2.439, 9.859, 9.027], [5.654, 4.928, 6.666], [6.681, 10.021, 8.775], [6.094, 1.032, 9.074], [0.103, 6.038, 15.602], [3.663, 4.96, 11.335], [1.538, 4.808, 9.21], [6.353, 4.644, 8.112], [8.553, 8.902, 7.357], [1.028, 2.323, 12.511], [1.719, 0.686, 8.457], [9.785, 1.985, 10.582], [6.829, 7.781, 11.702], [0.749, 8.856, 11.667], [4.935, 1.184, 10.19], [0.714, 10.481, 11.534], [2.967, 1.622, 5.887], [2.766, 3.223, 5.576], [8.082, 9.222, 8.855], [2.188, 3.916, 7.945], [8.174, 7.795, 9.607], [0.753, 1.541, 11.1], [8.873, 7.211, 5.328], [7.969, 4.474, 8.322], [9.904, 9.843, 5.316], [2.728, 4.519, 6.53], [9.049, 6.081, 11.5], [0.227, 0.651, 5.857], [0.451, 7.987, 6.698], [4.494, 1.259, 5.394], [9.04, 3.699, 12.344], [9.052, 10.214, 9.676], [8.29, 4.367, 9.861], [2.784, 8.325, 9.4], [1.61, 1.691, 9.735], [4.503, 7.863, 12.887], [8.563, 2.838, 5.934], [3.826, 3.356, 11.3], [8.208, 5.837, 5.905], [7.37, 1.786, 9.737], [2.876, 1.287, 7.482], [5.579, 2.196, 12.729], [8.455, 3.114, 7.548], [5.592, 3.574, 5.8], [2.842, 5.53, 12.599], [9.53, 8.482, 6.144], [0.432, 0.506, 7.473], [6.58, 5.996, 5.857], [1.726, 0.815, 5.195], [1.51, 8.044, 10.449], [4.114, 5.325, 6.791], [0.811, 6.047, 8.484], [7.326, 1.817, 5.519], [8.414, 7.525, 11.187], [3.371, 0.86, 12.301], [4.428, 1.853, 11.632], [5.165, 7.436, 11.47], [1.43, 6.865, 7.232], [8.531, 0.987, 10.541], [1.761, 5.754, 6.081], [9.405, 4.578, 10.998], [0.402, 4.361, 10.337], [8.563, 4.352, 5.249], [9.55, 10.006, 17.354], [5.712, 1.647, 7.633], [4.228, 8.082, 10.212], [5.797, 2.002, 6.062], [6.577, 6.965, 16.84], [2.737, 7.598, 7.862], [9.898, 2.016, 5.553], [8.207, 2.982, 20.991], [9.681, 9.981, 22.376], [7.704, 9.778, 15.782], [9.682, 2.981, 22.376], [1.843, 8.23, 21.273], [4.428, 3.309, 17.258], [0.477, 4.729, 22.744], [2.956, 6.48, 20.988], [8.352, 2.299, 14.571], [5.678, 6.482, 20.794], [8.536, 1.232, 22.804], [3.284, 4.731, 22.802], [8.205, 6.484, 20.992], [1.198, 6.014, 16.875], [5.656, 2.849, 18.768], [2.693, 7.12, 13.801], [0.476, 8.231, 22.747], [9.43, 2.231, 17.405], [5.676, 9.981, 20.795], [5.535, 10.074, 18.718], [4.437, 8.421, 19.028], [9.071, 0.926, 15.981], [0.43, 2.98, 20.788], [5.725, 1.23, 22.751], [2.959, 2.981, 20.988], [8.536, 8.233, 22.805], [4.43, 2.98, 22.378], [3.96, 6.285, 17.701], [7.094, 1.232, 21.28], [3.283, 1.232, 22.801], [0.829, 6.764, 14.413], [1.769, 2.909, 17.126], [7.095, 4.732, 21.278], [9.326, 6.801, 16.25], [2.928, 4.674, 17.061], [0.453, 9.736, 18.68], [0.427, 9.98, 20.789], [1.75, 4.715, 19.104], [0.428, 6.481, 20.789], [8.537, 4.734, 22.804], [3.008, 1.181, 17.119], [7.092, 8.232, 21.281], [1.846, 4.729, 21.273], [4.249, 1.28, 18.844], [0.264, 6.308, 18.723], [3.222, 8.35, 17.478], [0.188, 1.189, 14.824], [4.427, 9.98, 22.379], [1.692, 8.084, 19.036], [4.457, 9.995, 17.016], [6.493, 4.676, 19.086], [10.144, 2.984, 13.935], [1.844, 1.231, 21.272], [9.681, 6.481, 22.376], [9.657, 4.7, 18.679], [5.725, 4.73, 22.748], [10.316, 4.494, 15.172], [4.428, 6.48, 22.378], [5.68, 2.98, 20.794], [8.156, 8.278, 17.167], [3.553, 7.862, 15.51], [5.077, 5.81, 11.264], [3.283, 8.231, 22.8], [7.039, 8.614, 18.886], [0.476, 1.232, 22.744], [6.858, 1.261, 19.045], [3.582, 5.198, 15.249], [1.239, 1.168, 19.11], [0.343, 3.012, 18.58], [2.955, 9.981, 20.989], [8.205, 9.982, 20.992], [5.724, 8.231, 22.753], [4.545, 10.013, 13.981], [7.448, 9.756, 13.608], [9.63, 8.461, 11.803], [1.693, 8.708, 12.977], [1.946, 0.76, 13.653], [7.425, 2.385, 12.834], [7.886, 4.964, 17.282], [1.881, 9.94, 17.238], [4.96, 6.497, 15.887], [8.028, 0.696, 12.031], [3.184, 1.195, 15.181], [9.638, 7.957, 18.681], [5.632, 6.681, 18.771], [4.165, 3.223, 14.299]]}, "structure_after_r2SCAN": {"cell_angstrom": [10.5, 10.5, 28.0], "elements": "O O O Si O Si Si Si Si O O O Si O O Si O O Si O Si O O Si O Si O Si O Si O O O O O Si O O Si O Si O O O O O O Si O O O O O O O Si O Si Si Si Si O Si O O O O O Si O O O O Hf O Hf Hf O O O O O O O O O Hf Hf O O O Hf O Hf O O O O Hf O Hf O O O Hf O Hf Hf O O O O Hf Hf Hf O Hf Hf O Hf O O O Hf Hf Hf O O O Hf O Hf O O O O O O O O Hf O O O Ag Ag O O Mg Mg Ag O Mg O O O Mg Ag", "tags": "10100111100101111100001100001000111111010101001000010001111010110101010022122122122221112121112222212211211121221221111211112212122111212111122211111111111111", "positions_angstrom": [[2.873, 5.276, 9.964], [8.64, 5.703, 7.476], [2.386, 9.85, 9.035], [5.654, 4.928, 6.666], [6.681, 10.021, 8.775], [6.089, 1.014, 9.061], [0.516, 5.757, 15.303], [3.847, 4.961, 11.215], [1.536, 4.798, 9.21], [6.353, 4.644, 8.112], [8.553, 8.902, 7.357], [0.999, 2.335, 12.418], [1.719, 0.686, 8.457], [9.802, 1.994, 10.493], [6.901, 7.832, 11.631], [0.781, 8.882, 11.605], [4.837, 1.084, 10.058], [0.673, 10.472, 11.365], [2.967, 1.622, 5.887], [2.766, 3.223, 5.576], [8.082, 9.222, 8.855], [2.188, 3.916, 7.945], [8.232, 7.768, 9.56], [0.784, 1.551, 11.02], [8.873, 7.211, 5.328], [7.969, 4.474, 8.322], [9.904, 9.843, 5.316], [2.728, 4.519, 6.53], [9.026, 6.038, 11.513], [0.227, 0.651, 5.857], [0.451, 7.987, 6.698], [4.494, 1.259, 5.394], [8.964, 3.632, 12.339], [9.025, 10.202, 9.709], [8.288, 4.343, 9.856], [2.838, 8.34, 9.354], [1.634, 1.752, 9.672], [4.522, 8.022, 12.579], [8.563, 2.838, 5.934], [4.173, 3.387, 11.248], [8.208, 5.837, 5.905], [7.308, 1.736, 9.873], [2.876, 1.287, 7.482], [5.581, 1.708, 12.619], [8.455, 3.114, 7.548], [5.592, 3.574, 5.8], [3.092, 5.545, 12.506], [9.53, 8.482, 6.144], [0.432, 0.506, 7.473], [6.58, 5.996, 5.857], [1.726, 0.815, 5.195], [1.667, 8.005, 10.52], [4.114, 5.325, 6.791], [0.811, 6.047, 8.484], [7.326, 1.817, 5.519], [8.473, 7.497, 11.136], [3.137, 0.962, 12.041], [4.397, 1.757, 11.492], [5.27, 7.504, 11.249], [1.43, 6.865, 7.232], [8.56, 0.982, 10.59], [1.761, 5.754, 6.081], [9.387, 4.527, 11.011], [0.402, 4.379, 10.355], [8.563, 4.352, 5.249], [10.061, 9.436, 16.607], [5.712, 1.647, 7.633], [4.354, 8.132, 9.99], [5.797, 2.002, 6.062], [7.039, 6.632, 16.341], [2.737, 7.598, 7.862], [9.898, 2.016, 5.553], [8.699, 2.634, 20.496], [10.173, 9.633, 21.88], [7.601, 9.644, 16.074], [10.175, 2.634, 21.88], [2.336, 7.883, 20.777], [4.762, 2.866, 16.956], [0.969, 4.382, 22.248], [3.449, 6.133, 20.492], [8.316, 2.19, 14.701], [6.17, 6.135, 20.298], [9.028, 0.885, 22.309], [3.777, 4.384, 22.306], [8.697, 6.137, 20.496], [1.73, 5.764, 16.441], [6.159, 2.478, 18.298], [2.806, 7.223, 13.489], [0.968, 7.884, 22.251], [9.865, 1.605, 17.404], [6.169, 9.634, 20.299], [6.062, 9.719, 18.11], [4.932, 8.113, 18.547], [9.15, 0.615, 15.918], [0.922, 2.633, 20.292], [6.217, 0.883, 22.255], [3.451, 2.634, 20.492], [9.028, 7.886, 22.309], [4.923, 2.632, 21.882], [4.43, 5.955, 17.295], [7.586, 0.885, 20.784], [3.776, 0.884, 22.306], [0.974, 6.571, 14.04], [2.127, 2.625, 16.691], [7.588, 4.384, 20.782], [9.83, 6.395, 16.206], [3.384, 4.338, 16.684], [0.839, 9.418, 18.16], [0.92, 9.632, 20.293], [2.177, 4.429, 18.652], [0.92, 6.134, 20.294], [9.029, 4.386, 22.308], [3.366, 0.853, 16.887], [7.584, 7.885, 20.786], [2.338, 4.382, 20.777], [4.795, 0.843, 18.456], [0.63, 6.016, 18.237], [3.625, 8.001, 17.104], [0.119, 0.92, 14.563], [4.92, 9.633, 21.883], [2.097, 7.769, 18.572], [4.776, 9.682, 16.554], [6.996, 4.311, 18.566], [10.121, 2.748, 13.82], [2.337, 0.884, 20.776], [10.173, 6.134, 21.88], [10.097, 4.355, 18.164], [6.217, 4.383, 22.253], [10.655, 4.211, 14.976], [4.92, 6.132, 21.883], [6.172, 2.633, 20.298], [8.557, 7.911, 16.902], [3.848, 7.478, 15.143], [5.21, 5.882, 11.06], [3.775, 7.884, 22.304], [7.476, 8.094, 18.579], [0.968, 0.884, 22.248], [7.383, 0.9, 18.518], [4.162, 4.755, 14.94], [1.875, 0.834, 18.604], [0.81, 2.724, 18.194], [3.448, 9.634, 20.493], [8.697, 9.635, 20.496], [6.216, 7.884, 22.258], [4.74, 10.028, 13.702], [7.527, 9.746, 13.707], [9.704, 8.406, 11.75], [1.677, 8.877, 12.974], [1.898, 0.456, 13.51], [7.35, 2.268, 12.924], [8.249, 4.379, 16.64], [2.267, 9.566, 16.796], [5.363, 6.182, 15.45], [8.242, 0.695, 12.148], [3.279, 0.821, 14.899], [10.056, 7.732, 18.412], [6.107, 6.334, 18.308], [3.995, 2.782, 14.145]]}, "run_times": ["melt and quench of 2 cells with the learned potential PET-MAD, 64 runs (158 atoms): 2,712 to 5,168 s each on 4 vCPUs (AMD EPYC, Intel Xeon).", "r²SCAN relaxation, 124 runs (158 atoms): 103 to 993 s each on 16 vCPUs (AMD EPYC, Intel Xeon).", "HSE06 single point, 3 runs (158 atoms): 887 to 1,082 s each on 16 vCPUs (Intel Xeon)."]}